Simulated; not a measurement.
{"formula": "LaAcH6", "space_group": "R-3m", "property": "effective masses", "method": {"name": "r²SCAN without spin–orbit coupling or phonons, as the bare bands' conductivity masses, averaged over each edge's carriers at 300 K", "program": "The DFT code and BoltzTraP2 26.3.1", "known_error": "In our tests against HSE06 with spin–orbit coupling, r²SCAN's mean masses were 8% off for the electrons of 12 semiconductors and 13% off for the holes of nine, which were mostly too light."}, "notes": ["A carrier's mass is the harmonic mean over directions.", "The distance to the next band is the least at one k-point, among the states within 0.1 eV of the edge.", "Spin–orbit coupling on its heavy atoms can change the masses markedly."], "structure": {"cell": {"a": 4.028, "c": 19.736}, "sites": [["La", "3a", 0, 0, 0], ["Ac", "3b", 0, 0, 0.5], ["H", "6c", 0, 0, 0.1219], ["H", "6c", 0, 0, 0.2497], ["H", "6c", 0, 0, 0.3721]], "relaxed_in": "r²SCAN", "starting_structure": "a calculated one from the Alexandria database"}, "values": {"electron_mass_mₑ": 0.74, "electron_masses_by_direction_mₑ": {"in the ab plane": 0.58, "along c": 1.8}, "electron_density_of_states_mass_mₑ": 1.4, "effective_density_of_conduction_states_at_300_K_per_cm3": 4.3e+19, "conduction_bottom_at": "Γ", "distance_to_the_next_conduction_band_eV": 0.0, "hole_mass_mₑ": 0.3, "hole_masses_by_direction_mₑ": {"in the ab plane": 0.3, "along c": 0.31}, "hole_density_of_states_mass_mₑ": 0.3, "effective_density_of_valence_states_at_300_K_per_cm3": 4.1e+18, "valence_top_at": "Γ", "distance_to_the_next_valence_band_eV": 2.39}, "ground_state": {"method": "r²SCAN", "program": "dft", "energy_above_hull_meV_per_atom": 10, "magnetic_order": "none"}, "notes_on_the_results": {"notes": ["Two bands meet at the conduction bottom, to within 5 meV.", "The remaining notes are on the crystal's structure and ground state.", "At its size, the gap in r²SCAN is typically 20 to 40% too narrow, by our tests, and can be under half the real one."]}, "run_times": {"this_property": ["r²SCAN single point with band energies, 4 runs (8 atoms, 256 k-points): from 9 s (bands at 58 k-points) to 19 s (bands at 251 k-points) on 4 vCPUs (Intel Xeon), summing to 60 s.", "r²SCAN single point with band energies, 2 runs (8 atoms, 256 k-points, bands at 320 k-points): 4 to 7 s each on 16 vCPUs (Intel Xeon).", "BoltzTraP2, band interpolation and Boltzmann transport (8 atoms, 6 bands, 759 irreducible k-points): 38 s on 4 vCPUs (AMD EPYC).", "Together these used 9.5 vCPU-minutes."]}}